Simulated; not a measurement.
{"material": "amorphous La₁O₀.₉₁N₀.₃₉ on GaSb", "family": "amorphous insulators on silicon, germanium and other cubic channels", "design": {"channel": "GaSb", "host": "La", "guest": null, "share": 0.5, "nitrogen": 0.3}, "what": "one periodic stack of amorphous La₁O₀.₉₁N₀.₃₉ and GaSb(001), with two interfaces", "formula": "Ga48La61N27O63Sb40", "method": "A stack is periodic, with two abrupt interfaces on GaSb(001), and has no native oxide, interlayer, hydrogen or fixed charge. Both of the channel's faces end in Ga. The insulator has just enough extra anions to take the electrons of the faces' cut bonds. The insulator was melted and quenched between the faces by the learned potential PET-MAD, with every mass set to 25 u, under restraints that keep the channel whole, its back bonds free of anions, the anions apart and the film unpolarised. Then r²SCAN relaxed it for up to about eight steps at one k-point, with the channel's inner planes held, and lined up the two sides by the potentials at their atoms. The insulator's edges are medians over 6 cells of the glass alone, which PET-MAD quenched and r²SCAN relaxed. They are from PBE0 with 1/ε∞ of exact exchange, in one snapshot of PET-MAD's zero-point and 300 K vibrations. The channel's edges are HSE06's at r²SCAN's lattice, with the valence edge raised as spin–orbit coupling raises r²SCAN's. The code is our DFT code, but for the channel's lattice and spin–orbit shift and the glass's ε∞, which are VASP's.", "check_against_measurements": {"summary": "This method failed its check, against internal photoemission from one group on 12 channels and photoemission from seven groups on silicon. Between channels, a change in the insulator's conduction edge over the channel's valence edge was 0.68 eV off (root mean square), where 0.5 was allowed and predicting no change gives 0.70. A change of insulator was 0.69 eV off for electrons, against 0.64, and 0.87 for holes, against 0.92. Without silica, both were about twice as far off as predicting no change. Against internal photoemission, the conduction edges of insulators other than silica lay 0.5 eV too low on silicon, on average, and 0.5 eV too high on germanium. Barriers for holes were 0.7 eV too high on average, and Al₂O₃'s and HfO₂'s on silicon 0.9 to 2.3 eV too high. Nine of the alloy channels weren't compared, SiGe among them. The channel's gap, which the barrier for electrons subtracts, is unchecked, as are the density, the permittivity and the bonds.", "properties": {}}, "caveats": ["The potential feels no long-range field, and it sets where the ions near the interface end up, and so the interface's dipole. Melting eight pairs again in r²SCAN moved their mean barriers by up to 0.7 eV, and the standard errors leave that out.", "A stack has a gap if r²SCAN gives it over 0.3 eV at its one k-point. The others are averaged in, and the mean is unsound if they are the majority.", "By our own rule, a cell is partly crystallised if its cations' strongest Bragg peak is over half a perfect crystal's. Glassy ones have 0.15 to 0.4 of it, and some lie between.", "The hybrid's gaps of these glasses can miss those of real films by about 2 eV either way. Silica's is 9.9 eV against a measured 8.9 (Afanas'ev and Stesmans, 2000)."], "this_stack": {"electron_barrier_ev": 1.399, "hole_barrier_ev": 0.884, "r2scan_gap_at_one_k_point_ev": 0.037}, "mean_of_all_stacks": {"electron_barrier_ev": 1.049, "hole_barrier_ev": 1.235, "percent_with_a_gap": 80.0}, "partly_crystallised": false, "strongest_bragg_peak_of_the_cations": 0.266, "mean_atom_of_the_channel_faces": {"bonds_to_insulator_anions": 1.875, "bonds_to_insulator_cations": 0.0, "bonds_along_the_face": 0.125, "share_with_under_four_bonds": 0.062}, "largest_force_left_ev_angstrom": 0.222, "quench_ps": 13.8, "structure_from_learned_potential": {"lattice_angstrom": [[12.272, 0.0, 0.0], [0.0, 12.272, 0.0], [0.0, 0.0, 36.137]], "sites_fractional": [["Ga", 0.9373, 0.9197, 0.4108], ["Ga", 0.2855, 0.2943, 0.4339], ["Ga", 0.9901, 0.4897, 0.4228], ["Ga", 0.2819, 0.7999, 0.4326], ["Ga", 0.4886, 0.9752, 0.4336], ["Ga", 0.8088, 0.2965, 0.4307], ["Ga", 0.5011, 0.494, 0.4227], ["Ga", 0.7786, 0.7905, 0.4231], ["Sb", 0.1353, 0.3756, 0.3834], ["Sb", 0.3796, 0.1305, 0.3896], ["Sb", 0.1354, 0.8757, 0.3814], ["Sb", 0.3721, 0.6327, 0.385], ["Sb", 0.6376, 0.3702, 0.3841], ["Sb", 0.881, 0.1305, 0.3843], ["Sb", 0.6221, 0.881, 0.3825], ["Sb", 0.8764, 0.6301, 0.3819], ["Ga", 0.0061, 0.2526, 0.3402], ["Ga", 0.2558, 0.009, 0.3409], ["Ga", 0.0049, 0.75, 0.3393], ["Ga", 0.2534, 0.5043, 0.3404], ["Ga", 0.502, 0.2489, 0.3419], ["Ga", 0.7496, 0.0049, 0.3405], ["Ga", 0.5008, 0.7505, 0.3409], ["Ga", 0.7513, 0.5016, 0.3402], ["Sb", 0.125, 0.125, 0.2971], ["Sb", 0.375, 0.375, 0.2971], ["Sb", 0.125, 0.625, 0.2971], ["Sb", 0.375, 0.875, 0.2971], ["Sb", 0.625, 0.125, 0.2971], ["Sb", 0.875, 0.375, 0.2971], ["Sb", 0.625, 0.625, 0.2971], ["Sb", 0.875, 0.875, 0.2971], ["Ga", 0.0, 0.0, 0.2547], ["Ga", 0.25, 0.25, 0.2547], ["Ga", 0.0, 0.5, 0.2547], ["Ga", 0.25, 0.75, 0.2547], ["Ga", 0.5, 0.0, 0.2547], ["Ga", 0.75, 0.25, 0.2547], ["Ga", 0.5, 0.5, 0.2547], ["Ga", 0.75, 0.75, 0.2547], ["Sb", 0.125, 0.375, 0.2122], ["Sb", 0.375, 0.125, 0.2122], ["Sb", 0.125, 0.875, 0.2122], ["Sb", 0.375, 0.625, 0.2122], ["Sb", 0.625, 0.375, 0.2122], ["Sb", 0.875, 0.125, 0.2122], ["Sb", 0.625, 0.875, 0.2122], ["Sb", 0.875, 0.625, 0.2122], ["Ga", 0.0, 0.25, 0.1698], ["Ga", 0.25, 0.0, 0.1698], ["Ga", 0.0, 0.75, 0.1698], ["Ga", 0.25, 0.5, 0.1698], ["Ga", 0.5, 0.25, 0.1698], ["Ga", 0.75, 0.0, 0.1698], ["Ga", 0.5, 0.75, 0.1698], ["Ga", 0.75, 0.5, 0.1698], ["Sb", 0.125, 0.125, 0.1273], ["Sb", 0.375, 0.375, 0.1273], ["Sb", 0.125, 0.625, 0.1273], ["Sb", 0.375, 0.875, 0.1273], ["Sb", 0.625, 0.125, 0.1273], ["Sb", 0.875, 0.375, 0.1273], ["Sb", 0.625, 0.625, 0.1273], ["Sb", 0.875, 0.875, 0.1273], ["Ga", 0.9938, 0.0022, 0.0818], ["Ga", 0.2525, 0.2522, 0.0837], ["Ga", 0.0023, 0.4939, 0.0855], ["Ga", 0.2468, 0.7555, 0.0844], ["Ga", 0.5053, 0.9898, 0.0839], ["Ga", 0.7578, 0.2424, 0.0808], ["Ga", 0.5024, 0.4942, 0.0855], ["Ga", 0.7448, 0.7566, 0.0836], ["Sb", 0.1231, 0.3711, 0.0401], ["Sb", 0.3789, 0.1209, 0.0409], ["Sb", 0.1189, 0.8785, 0.0385], ["Sb", 0.3759, 0.6225, 0.0462], ["Sb", 0.6259, 0.3676, 0.037], ["Sb", 0.876, 0.1181, 0.0282], ["Sb", 0.6335, 0.885, 0.0367], ["Sb", 0.8805, 0.6261, 0.046], ["Ga", 0.0445, 0.224, 0.989], ["Ga", 0.2318, 0.0223, 0.9978], ["Ga", 0.0185, 0.7211, 0.9984], ["Ga", 0.2209, 0.5341, 0.0038], ["Ga", 0.5471, 0.1901, 0.001], ["Ga", 0.7455, 0.0458, 0.9653], ["Ga", 0.5201, 0.7231, 0.0035], ["Ga", 0.7484, 0.5213, 0.0009], ["La", 0.69, 0.414, 0.8353], ["La", 0.897, 0.6254, 0.85], ["O", 0.7613, 0.6788, 0.7088], ["O", 0.257, 0.5728, 0.6969], ["O", 0.4215, 0.9936, 0.7923], ["N", 0.7564, 0.7646, 0.4732], ["N", 0.0703, 0.6847, 0.8133], ["La", 0.5343, 0.2688, 0.5993], ["O", 0.7268, 0.906, 0.6661], ["N", 0.2327, 0.0858, 0.7199], ["La", 0.2952, 0.5768, 0.5719], ["La", 0.1198, 0.2609, 0.721], ["La", 0.5846, 0.1061, 0.7901], ["La", 0.3499, 0.4323, 0.6596], ["La", 0.47, 0.5149, 0.9599], ["O", 0.3114, 0.742, 0.8779], ["La", 0.0804, 0.5438, 0.6695], ["La", 0.5728, 0.0289, 0.5443], ["La", 0.5478, 0.2843, 0.718], ["O", 0.2997, 0.5623, 0.7906], ["N", 0.372, 0.9333, 0.6644], ["O", 0.5276, 0.4969, 0.8138], ["N", 0.1962, 0.3026, 0.6624], ["La", 0.771, 0.5579, 0.4818], ["La", 0.7718, 0.2877, 0.5374], ["La", 0.8385, 0.2985, 0.7517], ["O", 0.1922, 0.2808, 0.7841], ["La", 0.7247, 0.8655, 0.8418], ["O", 0.7967, 0.7354, 0.8011], ["O", 0.0072, 0.8546, 0.5388], ["O", 0.7, 0.5869, 0.8766], ["La", 0.2568, 0.7664, 0.9412], ["O", 0.3013, 0.9441, 0.9598], ["La", 0.9291, 0.906, 0.9232], ["O", 0.4366, 0.4436, 0.5911], ["La", 0.107, 0.9442, 0.7119], ["La", 0.2704, 0.3725, 0.908], ["O", 0.2058, 0.4123, 0.8483], ["La", 0.1698, 0.656, 0.7515], ["O", 0.2431, 0.9897, 0.846], ["La", 0.0878, 0.8797, 0.8383], ["La", 0.8045, 0.8123, 0.5453], ["O", 0.8966, 0.6397, 0.5222], ["La", 0.2601, 0.1001, 0.7867], ["O", 0.1502, 0.1266, 0.9692], ["N", 0.5182, 0.7563, 0.7194], ["La", 0.2902, 0.1537, 0.5334], ["O", 0.8972, 0.737, 0.6025], ["O", 0.042, 0.5478, 0.8873], ["O", 0.1003, 0.9697, 0.7808], ["La", 0.4032, 0.9162, 0.7304], ["O", 0.6235, 0.7379, 0.5436], ["O", 0.3431, 0.2129, 0.8902], ["La", 0.3543, 0.3795, 0.8075], ["La", 0.2006, 0.6053, 0.8507], ["N", 0.5063, 0.0839, 0.6008], ["La", 0.9185, 0.0292, 0.7767], ["La", 0.0356, 0.3698, 0.8118], ["O", 0.2417, 0.7652, 0.5806], ["La", 0.7421, 0.6845, 0.9327], ["O", 0.9731, 0.9413, 0.4609], ["N", 0.7333, 0.2646, 0.6979], ["N", 0.8899, 0.9178, 0.722], ["O", 0.24, 0.8074, 0.7248], ["La", 0.009, 0.0591, 0.5443], ["La", 0.3027, 0.1293, 0.6546], ["O", 0.112, 0.7275, 0.6512], ["O", 0.1975, 0.4812, 0.5274], ["O", 0.9127, 0.97, 0.85], ["O", 0.5175, 0.4793, 0.71], ["O", 0.0707, 0.5456, 0.4623], ["O", 0.9483, 0.3776, 0.5517], ["O", 0.9983, 0.9499, 0.6504], ["N", 0.2169, 0.2459, 0.4763], ["O", 0.8438, 0.099, 0.9277], ["La", 0.4196, 0.8911, 0.8464], ["N", 0.6156, 0.134, 0.9594], ["La", 0.0971, 0.334, 0.6049], ["O", 0.1127, 0.8923, 0.9065], ["O", 0.2009, 0.4988, 0.6183], ["O", 0.8433, 0.7796, 0.8859], ["O", 0.3998, 0.3959, 0.4463], ["O", 0.9291, 0.7318, 0.9556], ["La", 0.6954, 0.8644, 0.7341], ["O", 0.4977, 0.7425, 0.8139], ["O", 0.2923, 0.4603, 0.9652], ["O", 0.1708, 0.0191, 0.5087], ["La", 0.8596, 0.0635, 0.679], ["N", 0.199, 0.7454, 0.472], ["O", 0.3946, 0.9959, 0.5293], ["O", 0.5691, 0.0251, 0.7224], ["N", 0.6352, 0.0702, 0.8537], ["O", 0.9896, 0.3149, 0.9512], ["O", 0.5802, 0.8107, 0.8864], ["La", 0.5352, 0.1732, 0.896], ["O", 0.9242, 0.2159, 0.8117], ["La", 0.5941, 0.6273, 0.6779], ["O", 0.6806, 0.2752, 0.788], ["N", 0.4513, 0.7213, 0.9547], ["La", 0.8899, 0.7815, 0.6719], ["La", 0.2619, 0.5601, 0.4751], ["La", 0.0117, 0.7517, 0.4832], ["La", 0.0007, 0.5146, 0.9474], ["La", 0.7782, 0.381, 0.649], ["O", 0.5807, 0.0462, 0.4677], ["O", 0.4563, 0.6452, 0.6302], ["La", 0.5454, 0.7369, 0.4839], ["N", 0.8873, 0.4099, 0.4514], ["O", 0.4324, 0.0046, 0.9001], ["N", 0.97, 0.165, 0.4928], ["N", 0.1514, 0.1657, 0.5758], ["O", 0.0046, 0.6604, 0.7169], ["La", 0.2849, 0.8521, 0.5212], ["O", 0.6992, 0.5475, 0.622], ["La", 0.8157, 0.1391, 0.8618], ["O", 0.7308, 0.9039, 0.9472], ["N", 0.5675, 0.2232, 0.5308], ["N", 0.4322, 0.4668, 0.9001], ["La", 0.07, 0.8284, 0.6014], ["La", 0.5727, 0.5769, 0.5774], ["La", 0.5124, 0.6291, 0.8678], ["La", 0.5543, 0.9939, 0.6545], ["N", 0.449, 0.2561, 0.6631], ["La", 0.1039, 0.0923, 0.4552], ["N", 0.8075, 0.4928, 0.9534], ["N", 0.1359, 0.6381, 0.9775], ["O", 0.7177, 0.2869, 0.8901], ["N", 0.7874, 0.0056, 0.5346], ["N", 0.9557, 0.152, 0.7255], ["La", 0.0504, 0.363, 0.4989], ["O", 0.0082, 0.4109, 0.7478], ["O", 0.731, 0.2355, 0.4703], ["La", 0.8766, 0.5456, 0.5803], ["O", 0.3887, 0.6576, 0.5163], ["La", 0.8711, 0.6155, 0.759], ["O", 0.5803, 0.5629, 0.46], ["La", 0.4745, 0.6205, 0.7663], ["La", 0.2457, 0.0527, 0.9077], ["La", 0.532, 0.9004, 0.9411], ["O", 0.7314, 0.9758, 0.7861], ["La", 0.7948, 0.2963, 0.9481], ["O", 0.6325, 0.6188, 0.9868], ["La", 0.3114, 0.7498, 0.6584], ["La", 0.7986, 0.0426, 0.4742], ["N", 0.4063, 0.8627, 0.4542], ["N", 0.8527, 0.4754, 0.8089], ["La", 0.5436, 0.2352, 0.4705], ["N", 0.9506, 0.4474, 0.6328], ["O", 0.7283, 0.282, 0.5985], ["O", 0.4324, 0.236, 0.7775], ["O", 0.7224, 0.4781, 0.5388]]}, "structure_after_r2scan": {"lattice_angstrom": [[12.272, 0.0, 0.0], [0.0, 12.272, 0.0], [0.0, 0.0, 36.137]], "sites_fractional": [["Ga", 0.934, 0.9196, 0.4107], ["Ga", 0.2816, 0.2934, 0.4333], ["Ga", 0.9864, 0.4863, 0.424], ["Ga", 0.2787, 0.7961, 0.4339], ["Ga", 0.4841, 0.9741, 0.4352], ["Ga", 0.8028, 0.2927, 0.4323], ["Ga", 0.498, 0.4904, 0.4238], ["Ga", 0.7759, 0.7897, 0.4238], ["Sb", 0.1332, 0.3776, 0.3827], ["Sb", 0.3786, 0.129, 0.3888], ["Sb", 0.1343, 0.875, 0.3818], ["Sb", 0.3733, 0.6319, 0.3855], ["Sb", 0.6358, 0.3704, 0.3842], ["Sb", 0.8777, 0.13, 0.3848], ["Sb", 0.6189, 0.8817, 0.3825], ["Sb", 0.8748, 0.629, 0.3822], ["Ga", 0.0046, 0.2506, 0.3409], ["Ga", 0.2547, 0.008, 0.3412], ["Ga", 0.0047, 0.7492, 0.3399], ["Ga", 0.2539, 0.5058, 0.3406], ["Ga", 0.5023, 0.2484, 0.3421], ["Ga", 0.7483, 0.0051, 0.3411], ["Ga", 0.5003, 0.7502, 0.3411], ["Ga", 0.7505, 0.5012, 0.3406], ["Sb", 0.125, 0.125, 0.2971], ["Sb", 0.375, 0.375, 0.2971], ["Sb", 0.125, 0.625, 0.2971], ["Sb", 0.375, 0.875, 0.2971], ["Sb", 0.625, 0.125, 0.2971], ["Sb", 0.875, 0.375, 0.2971], ["Sb", 0.625, 0.625, 0.2971], ["Sb", 0.875, 0.875, 0.2971], ["Ga", 0.0, 0.0, 0.2547], ["Ga", 0.25, 0.25, 0.2547], ["Ga", 0.0, 0.5, 0.2547], ["Ga", 0.25, 0.75, 0.2547], ["Ga", 0.5, 0.0, 0.2547], ["Ga", 0.75, 0.25, 0.2547], ["Ga", 0.5, 0.5, 0.2547], ["Ga", 0.75, 0.75, 0.2547], ["Sb", 0.125, 0.375, 0.2122], ["Sb", 0.375, 0.125, 0.2122], ["Sb", 0.125, 0.875, 0.2122], ["Sb", 0.375, 0.625, 0.2122], ["Sb", 0.625, 0.375, 0.2122], ["Sb", 0.875, 0.125, 0.2122], ["Sb", 0.625, 0.875, 0.2122], ["Sb", 0.875, 0.625, 0.2122], ["Ga", 0.0, 0.25, 0.1698], ["Ga", 0.25, 0.0, 0.1698], ["Ga", 0.0, 0.75, 0.1698], ["Ga", 0.25, 0.5, 0.1698], ["Ga", 0.5, 0.25, 0.1698], ["Ga", 0.75, 0.0, 0.1698], ["Ga", 0.5, 0.75, 0.1698], ["Ga", 0.75, 0.5, 0.1698], ["Sb", 0.125, 0.125, 0.1273], ["Sb", 0.375, 0.375, 0.1273], ["Sb", 0.125, 0.625, 0.1273], ["Sb", 0.375, 0.875, 0.1273], ["Sb", 0.625, 0.125, 0.1273], ["Sb", 0.875, 0.375, 0.1273], ["Sb", 0.625, 0.625, 0.1273], ["Sb", 0.875, 0.875, 0.1273], ["Ga", 0.992, 0.0036, 0.0823], ["Ga", 0.252, 0.2531, 0.0841], ["Ga", 0.0, 0.495, 0.0853], ["Ga", 0.2459, 0.7563, 0.0851], ["Ga", 0.505, 0.9901, 0.084], ["Ga", 0.7601, 0.241, 0.0813], ["Ga", 0.5026, 0.4928, 0.0858], ["Ga", 0.745, 0.7562, 0.0838], ["Sb", 0.1231, 0.3726, 0.0411], ["Sb", 0.3757, 0.1199, 0.042], ["Sb", 0.1151, 0.876, 0.0405], ["Sb", 0.3723, 0.6202, 0.0482], ["Sb", 0.6259, 0.3668, 0.0397], ["Sb", 0.8741, 0.1171, 0.0301], ["Sb", 0.6315, 0.8817, 0.0374], ["Sb", 0.8762, 0.625, 0.0455], ["Ga", 0.0405, 0.2256, 0.9915], ["Ga", 0.2255, 0.0209, 0.0007], ["Ga", 0.0162, 0.722, 0.9985], ["Ga", 0.2223, 0.5334, 0.0046], ["Ga", 0.546, 0.1909, 0.0036], ["Ga", 0.7407, 0.042, 0.966], ["Ga", 0.5147, 0.7184, 0.0058], ["Ga", 0.7396, 0.5176, 0.0013], ["La", 0.6883, 0.4169, 0.8405], ["La", 0.9128, 0.6311, 0.8481], ["O", 0.7571, 0.6685, 0.7084], ["O", 0.2476, 0.5704, 0.7002], ["O", 0.4124, 0.0002, 0.7904], ["N", 0.7525, 0.7642, 0.4738], ["N", 0.0771, 0.6913, 0.8185], ["La", 0.5369, 0.2634, 0.6035], ["O", 0.7274, 0.8872, 0.6668], ["N", 0.2225, 0.0947, 0.7186], ["La", 0.2952, 0.5786, 0.5723], ["La", 0.1063, 0.2628, 0.7179], ["La", 0.5805, 0.1013, 0.788], ["La", 0.3451, 0.4391, 0.659], ["La", 0.4607, 0.5268, 0.9526], ["O", 0.3016, 0.7629, 0.8761], ["La", 0.0772, 0.5433, 0.6717], ["La", 0.5681, 0.0271, 0.5474], ["La", 0.5285, 0.3079, 0.7213], ["O", 0.2978, 0.5679, 0.7948], ["N", 0.3574, 0.9277, 0.6676], ["O", 0.527, 0.4977, 0.8128], ["N", 0.1932, 0.3045, 0.6611], ["La", 0.7676, 0.5523, 0.4827], ["La", 0.7722, 0.2769, 0.5394], ["La", 0.8315, 0.2889, 0.7556], ["O", 0.1923, 0.2911, 0.78], ["La", 0.7128, 0.8517, 0.839], ["O", 0.7922, 0.7207, 0.7987], ["O", 0.006, 0.8493, 0.5389], ["O", 0.6606, 0.5721, 0.8852], ["La", 0.2453, 0.7715, 0.9404], ["O", 0.2919, 0.9434, 0.9626], ["La", 0.9179, 0.9067, 0.9191], ["O", 0.4316, 0.439, 0.5925], ["La", 0.1159, 0.9375, 0.7082], ["La", 0.2483, 0.3743, 0.911], ["O", 0.1919, 0.4006, 0.8496], ["La", 0.1593, 0.6557, 0.7558], ["O", 0.242, 0.0089, 0.848], ["La", 0.0979, 0.8858, 0.8395], ["La", 0.8024, 0.8077, 0.5456], ["O", 0.8912, 0.6349, 0.5229], ["La", 0.2534, 0.1072, 0.7847], ["O", 0.1456, 0.1268, 0.9735], ["N", 0.5182, 0.7517, 0.7174], ["La", 0.2845, 0.1566, 0.5326], ["O", 0.8967, 0.7301, 0.6034], ["O", 0.0471, 0.5518, 0.8912], ["O", 0.1048, 0.9667, 0.78], ["La", 0.4036, 0.9074, 0.7321], ["O", 0.6241, 0.7271, 0.5444], ["O", 0.3451, 0.2232, 0.8987], ["La", 0.349, 0.3835, 0.811], ["La", 0.2074, 0.6027, 0.8554], ["N", 0.5154, 0.0776, 0.6068], ["La", 0.9233, 0.0207, 0.7734], ["La", 0.0346, 0.3617, 0.8125], ["O", 0.2378, 0.7637, 0.5822], ["La", 0.734, 0.6809, 0.9329], ["O", 0.9684, 0.9375, 0.4611], ["N", 0.7114, 0.3231, 0.7078], ["N", 0.8996, 0.9112, 0.719], ["O", 0.2416, 0.8, 0.7297], ["La", 0.0047, 0.0579, 0.5445], ["La", 0.3053, 0.1338, 0.6577], ["O", 0.1033, 0.7376, 0.6574], ["O", 0.1939, 0.4783, 0.5293], ["O", 0.9078, 0.9614, 0.8532], ["O", 0.4938, 0.4936, 0.7126], ["O", 0.0666, 0.5413, 0.4633], ["O", 0.9406, 0.3733, 0.5523], ["O", 0.0056, 0.9568, 0.647], ["N", 0.2122, 0.2455, 0.4754], ["O", 0.8367, 0.0941, 0.9283], ["La", 0.421, 0.9089, 0.8466], ["N", 0.6166, 0.1381, 0.9622], ["La", 0.0982, 0.342, 0.6037], ["O", 0.1082, 0.9002, 0.9079], ["O", 0.1965, 0.5119, 0.6201], ["O", 0.8276, 0.7667, 0.885], ["O", 0.3951, 0.3941, 0.4467], ["O", 0.9282, 0.733, 0.9561], ["La", 0.6961, 0.8535, 0.7344], ["O", 0.5089, 0.7616, 0.8111], ["O", 0.2967, 0.4534, 0.9684], ["O", 0.1669, 0.0183, 0.5092], ["La", 0.8618, 0.0437, 0.6749], ["N", 0.1955, 0.741, 0.473], ["O", 0.3891, 0.995, 0.5327], ["O", 0.5728, 0.0061, 0.7224], ["N", 0.6086, 0.0517, 0.852], ["O", 0.9899, 0.3136, 0.9528], ["O", 0.5728, 0.807, 0.8882], ["La", 0.5309, 0.165, 0.8966], ["O", 0.9399, 0.1988, 0.8134], ["La", 0.5911, 0.6214, 0.6763], ["O", 0.704, 0.2451, 0.8046], ["N", 0.4407, 0.7225, 0.958], ["La", 0.8905, 0.765, 0.673], ["La", 0.258, 0.5547, 0.4762], ["La", 0.0087, 0.7472, 0.483], ["La", 0.994, 0.5157, 0.9496], ["La", 0.7831, 0.3763, 0.6516], ["O", 0.5746, 0.0449, 0.4689], ["O", 0.4507, 0.643, 0.6307], ["La", 0.5416, 0.7336, 0.4853], ["N", 0.8838, 0.406, 0.4521], ["O", 0.4225, 0.0061, 0.9041], ["N", 0.9641, 0.1627, 0.4933], ["N", 0.1402, 0.1792, 0.571], ["O", 0.9937, 0.6495, 0.7212], ["La", 0.2791, 0.8529, 0.5224], ["O", 0.697, 0.535, 0.622], ["La", 0.7999, 0.1337, 0.8543], ["O", 0.7242, 0.9001, 0.9491], ["N", 0.5589, 0.2171, 0.5343], ["N", 0.3794, 0.5027, 0.8948], ["La", 0.0665, 0.8248, 0.6017], ["La", 0.5719, 0.563, 0.5759], ["La", 0.4985, 0.6384, 0.8634], ["La", 0.5474, 0.9597, 0.654], ["N", 0.4447, 0.2686, 0.666], ["La", 0.0979, 0.0897, 0.4553], ["N", 0.8024, 0.4869, 0.955], ["N", 0.1346, 0.6362, 0.979], ["O", 0.7108, 0.2787, 0.8899], ["N", 0.7822, 0.0046, 0.5357], ["N", 0.9368, 0.153, 0.7225], ["La", 0.047, 0.3566, 0.5002], ["O", 0.989, 0.4088, 0.7478], ["O", 0.7245, 0.2355, 0.4721], ["La", 0.8706, 0.5404, 0.5806], ["O", 0.3869, 0.6531, 0.5171], ["La", 0.8549, 0.586, 0.7568], ["O", 0.5755, 0.5591, 0.4614], ["La", 0.4668, 0.6242, 0.7647], ["La", 0.2407, 0.0586, 0.9111], ["La", 0.5248, 0.8952, 0.9419], ["O", 0.7369, 0.974, 0.7867], ["La", 0.7931, 0.2894, 0.9468], ["O", 0.6243, 0.6158, 0.9883], ["La", 0.3042, 0.743, 0.6602], ["La", 0.7919, 0.0372, 0.4754], ["N", 0.4012, 0.8624, 0.4558], ["N", 0.8557, 0.4692, 0.8155], ["La", 0.5371, 0.234, 0.474], ["N", 0.9503, 0.4471, 0.6343], ["O", 0.7305, 0.2711, 0.6016], ["O", 0.4362, 0.2422, 0.7823], ["O", 0.7169, 0.4703, 0.5391]]}, "definitions": "The barrier for holes is the channel's valence edge less the insulator's, and that for electrons is the insulator's conduction edge less the channel's. By our own rule, the glass's valence edge passes over one filled level for every 20 anions, which in oxides usually puts it 0.2 to 0.7 eV under the highest, and with nitrogen can put it further. Its conduction edge passes over up to as many empty levels that are spread over fewer than ten atoms.", "run_times": ["r²SCAN and HSE06 on the channel's crystal in our DFT code (8 atoms): 64 s on 16 vCPUs (AMD EPYC).", "melt, quench and vibrations of the glass with PET-MAD, 6 runs (92 atoms): 809 to 1,671 s each on 4 vCPUs (AMD EPYC, Intel Xeon).", "r²SCAN relaxation of the glass in our DFT code, 6 runs (92 atoms): 412 to 1,314 s each on 16 vCPUs (AMD EPYC).", "levels of the glass in our DFT code, once with HSE06 and twice with dielectric-dependent PBE0, 6 runs (92 atoms): 327 to 481 s each on 16 vCPUs (AMD EPYC).", "melt and quench of the insulator on the channel with PET-MAD, 10 runs (239 atoms): 1,060 to 2,718 s each on 16 vCPUs (AMD EPYC).", "r²SCAN relaxation of the stack in our DFT code, 10 runs (239 atoms): 495 to 1,188 s each on 16 vCPUs (AMD EPYC, Intel Xeon)."]}